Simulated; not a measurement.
{"formula": "MgNiRuIn", "space_group": "F-43m", "property": "Mössbauer parameters", "of": {"nucleus": "99Ru"}, "method": {"name": "r²SCAN", "program": "dft", "known_error": "In our tests its isomer shifts missed 11 measured ones by 0.06 mm/s on average, of a range of 1.9."}, "notes": ["The parameters are for atoms at rest. Velocities are for the γ ray of 89.4 keV.", "The isomer shift is against Ru metal, from the density at the nucleus by a straight line that is fitted to the measured shifts of 11 sites. Four of those are complex ions, which we calculated in salts of our own choice."], "structure": {"cell": {"a": 6.218}, "sites": [["Mg", "4a", 0, 0, 0], ["Ni", "4c", 0.25, 0.25, 0.25], ["Ru", "4d", 0.75, 0.75, 0.75], ["In", "4b", 0.5, 0.5, 0.5]], "relaxed_in": "r²SCAN", "starting_structure": "a calculated one from the Open Quantum Materials Database"}, "values": {"sites": {"Ru": {"isomer_shift_mm_per_s": -0.64, "quadrupole_coupling_mm_per_s": 0}}}, "ground_state": {"method": "r²SCAN", "program": "dft", "energy_above_hull_meV_per_atom": 79, "magnetic_order": "none"}, "notes_on_the_results": {"notes": ["By Löwdin's projections, Ru's d orbitals hold 7.90 electrons. These counts move charge from anions to cations, so they compare only between sites with like neighbours, and to about 0.03 electron."]}, "run_times": {"this_property": ["r²SCAN single point with electric field gradients, 2 runs (4 atoms): 15 s (19×19×19 k-mesh) and 37 s (26×26×26 k-mesh) on 4 vCPUs (AMD EPYC).", "r²SCAN single point (4 atoms, 15×15×15 k-mesh): 13 s on 4 vCPUs (AMD EPYC).", "Together these used 4.3 vCPU-minutes."]}}